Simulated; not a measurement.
{"formula": "Tl3BS3", "space_group": "P2_1/m", "property": "point defect", "of": {"defect": "N on S's site", "site": ["S", "2e", 0.3252, 0.25, 0.5713]}, "method": {"name": "r²SCAN supercell at one k-point, searched from several starting structures in PBEsol, corrected for its size, and set against HSE06's band edges", "program": "VASP 6.6.1, with our DFT code for the band edges and the permittivity, and pydefect 0.10.1 for the correction", "known_error": "Twenty-four acceptors' levels were 0.26 eV from measured ones on average, and mostly too deep, and localised holes were up to 0.8 eV too deep; formation energies were 0.5 eV off for Schottky and Frenkel pairs, nearly all in halides, and a like calculation of neutral oxygen vacancies was 0.8 eV off."}, "notes": ["N₂ is taken as no richer than at 1000 K and 1 bar, and all else is at 0 K.", "The remaining notes are on the crystal's structure and ground state.", "The gap in r²SCAN is typically 20 to 30% too narrow, by our tests.", "With spin–orbit coupling a gap in r²SCAN is usually too narrow, so it needn't be nearer the real one than the gap without."], "caution": "Some of these results are doubtful; see the notes after them.", "structure": {"cell": {"a": 5.581, "b": 9.807, "c": 6.716, "beta": 97.71}, "sites": [["Tl", "2e", 0.1675, 0.25, 0.0168], ["Tl", "4f", 0.2772, 0.5517, 0.6728], ["B", "2e", 0.6102, 0.25, 0.7393], ["S", "2e", 0.3252, 0.25, 0.5713], ["S", "4f", 0.2497, 0.5881, 0.178]], "relaxed_in": "r²SCAN", "starting_structure": "a measured one from the Crystallography Open Database"}, "values": {"host_band_gap_eV": 1.76, "stable_charges": [1, 0, -1], "transition_levels": [{"charges": "+1/0", "above_valence_band_eV": 0.52, "below_conduction_band_eV": 1.24}, {"charges": "0/-1", "above_valence_band_eV": 0.61, "below_conduction_band_eV": 1.14, "kind": "hole localised at the defect"}], "formation_energy_with_fermi_level_at_valence_band_top_eV": {"+1": 2.97, "0": 3.49, "-1": 4.1}, "formation_energy_with_fermi_level_in_mid_gap_eV": 3.22, "growth_for_these_energies": {"favours_the_defect": "most", "chemical_potentials_from_elements_at_0_K_eV": {"N": -1.16, "S": -0.05}, "in_equilibrium_with": ["solid Tl₂S from the Materials Project", "solid BN from the Materials Project", "solid Tl₄S₃ from the Materials Project"]}, "unpaired_electrons": {"+1": 0, "0": 1, "-1": 0}}, "ground_state": {"method": "r²SCAN", "program": "our DFT code", "energy_above_hull_meV_per_atom": 0, "magnetic_order": "none"}, "notes_on_the_results": {"notes": ["Charges from +1 to −1 were calculated, in a supercell of 56 atoms whose images lie 11.9 Å apart. There, at one mean-value k-point, away from Γ, VASP relaxed ten defect structures with PBEsol, and then, with r²SCAN, the best at each charge that the defect held. A relaxation stops, often at its first step in the second functional, once it is predicted to gain under 4 meV more in the first or 8 meV in the second, and that gain is counted. One that runs out of steps may have up to 50 meV left. The size correction (after Kumagai and Oba) uses a static permittivity of 22 to 26 by axis. Of two sites it is on the one that is lowest at a charge of −1, by 0.07 eV in PBEsol. Its other charges were started only there, and on another site its levels may differ.", "Aligned by the mean electrostatic potential, HSE06's valence-band top lies 0.18 eV below r²SCAN's, and its conduction-band bottom 0.07 eV above r²SCAN's, whose gap is 1.52 eV with the supercell's settings. These values leave out spin–orbit coupling, which narrows the ground state's gap by 0.13 eV. Unless it is said below, a deep level stays put while those edges move, so its depth changes by that edge's shift.", "At the level (0/−1) the hole is localised on a single N (one with 1 B and 3 Tl neighbours). Its energy is taken from the orbital that it empties, in the distorted cell with that orbital filled, since r²SCAN would spread it out, and moves with the valence-band top from r²SCAN to HSE06. In our tests holes that spread this far over their neighbours came out 0.2 to 0.3 eV too deep in a cell of the usual size.", "At a charge of −1, it has 1 B at 1.38 Å, where S had 1 B at 1.82 Å, and lies 1.5 Å off the site. At a charge of +1, it has 1 B at 1.36 Å, where S had 1 B at 1.82 Å, and lies 1.7 Å off the site. At a charge of 0 the defect has the localised hole. 48% of its orbital is on one N, with 20% in all on two Tl and 15% in all on two S nearby. The N's bond to B, of 1.38 Å, hardly changes, and its 3 bonds to Tl, of 2.41 to 2.47 Å, lengthen by between 0.09 and 0.19 Å. The N moves 0.25 Å relative to those neighbours.", "The following capture's numbers are only for information, and aren't settled, since the carrier is loosely trapped, and in GaN such a one's emission came out 0.8 eV too low. At a charge of 0 the defect can capture an electron from the conduction-band bottom, which frees 1.14 eV. The atoms then move, by 8.7 amu^½ Å in mass-weighted distance, and give 0.35 eV to phonons, so the emission peaks at 0.80 eV. Of that relaxation, 0.16 eV is the correction for the cell's size, mostly for the ions' polarisation beyond it. The motion and its forces are only those within the cell. By the forces that set off that motion, the phonons' mean energy is 40 meV, and so the Huang–Rhys factor is 8.7. That makes the band 0.28 eV wide at half its height in the cold, and 0.34 eV at 300 K. The two states' parabolas cross 0.46 eV up, which is the classical barrier to capture without light. Any error in HSE06's gap passes into these energies.", "The charge 0 is stable by only 0.05 eV, which is within this method's error, so it may not be stable at all. Only the nearest neighbours are listed, so longer bonds may be left out."]}, "run_times": {"this_property": ["Our DFT code, r²SCAN single point (14 atoms, 36 k-points): 4 s on 4 vCPUs (AMD EPYC).", "Our DFT code, r²SCAN single point (14 atoms, 120 k-points): 9 s on 16 vCPUs (Intel Xeon).", "Our DFT code, HSE06 single point with band energies (14 atoms, 32 k-points, bands at 6 k-points): 3.9 min on 16 vCPUs (Intel Xeon).", "Our DFT code, r²SCAN single point with band energies (14 atoms, 72 k-points, bands at 4 k-points): 10 s on 4 vCPUs (AMD EPYC).", "Our DFT code, r²SCAN DFPT Γ-point phonons, permittivity and Born charges with their ground state (14 atoms, 40 k-points, further k-points of its own for the field's response): 85 s on 16 vCPUs (AMD EPYC).", "Our DFT code, r²SCAN DFPT Γ-point phonons with their ground state (14 atoms, 168 k-points): 70 s on 16 vCPUs (AMD EPYC).", "pydefect, finite-size charge corrections, 13 runs: 1 to 5 s each on 4 vCPUs, summing to 36 s.", "Its runs, timed or not, include those on the perfect crystal, and any on an element, but not those behind its hull of competing phases."]}}